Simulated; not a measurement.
{"material": "amorphous Ge₃₁Te₆₉", "family": "infrared chalcogenide glasses", "design": {"base": "Te", "second": "Ge", "second_percent": 31, "third": null, "third_percent": 0, "fourth": null, "fourth_percent": 0}, "nominal_atomic_percent": {"Ge": 31.0, "Te": 69.0}, "method": "One cell of this glass, which learned potentials quenched from the melt and DFT then relaxed. One cell's values scatter about the glass's. The melts were cooled under a load, which was chosen to bring six trial glasses near their measured densities. So fast a quench leaves more disorder than a real glass has, and the composition may really crystallise or unmix. VASP then calculated the cells in r²SCAN+rVV10 at one k-point, without spin. A learned potential proposes how the ions follow a strain or a field, and directions in which it slides are pinned. That can leave one cell's modulus a fifth too high. The moduli are Voigt's averages, an upper bound. Neighbours are counted within 0.4 Å of the sum of their covalent radii but not across four-membered rings, and their means are over the atoms. The mean bond length averages each kind of bond's median. The formation energy is from the elements' crystals and molecules, with no correction. The electrons' responses are plain r²SCAN's. The spectrum is of independent electrons on a finer mesh, with the empty bands raised by HSE06's shift. Tauc's line is fitted where α is 100,000 to 400,000 per cm. The index is at 1550 nm, from that spectrum alone. The index leaves out the defects' absorption, below the Tauc gap or under 0.25 eV in r²SCAN. A nearly gapless cell's index can be a fifth from the others'.", "check_against_measurements": {"summary": "Against measurements on chalcogenide films and glasses, this method's mean error, and its root-mean-square error in a change, were: density 3% low and 4% (32 cases, and 1 with no value); Young's modulus 14% low and 20% (32 cases); index 7% high and 11% (18 cases); dielectric constant κ 4% high and 24% (8 cases, and 2 with no value); Tauc gap 22% low and 29% (27 cases). Over amorphous materials of all sorts, they were 1% high and 2% for 50 bond lengths, and 1% high and 13% for 53 coordination numbers. Between like materials the Tauc gap did no better than predicting no change. There were too few cases to judge dielectric constant κ. No formation energy or thermal conductivity was compared.", "properties": {"density": {"bar": "met", "least_change_taken_as_resolved": "10%"}, "Young's modulus": {"bar": "missed, with an error in a change of 20%, against a bar of 13% and 44% for predicting no change", "least_change_taken_as_resolved": "22%"}, "refractive index": {"bar": "missed, with an error in a change of 11%, against a bar of 3.5% and 22% for predicting no change", "least_change_taken_as_resolved": "13%"}, "mean bond length": {"bar": "missed, with an error in a change of 2.7% among films, against a bar of 2% and 22% for predicting no change", "least_change_taken_as_resolved": "4%"}, "mean coordination number": {"bar": "missed, with an error in a change of 13% (15% among films), against a bar of 10% and 69% for predicting no change", "least_change_taken_as_resolved": "17%"}}, "failed": {"Tauc gap, between like materials": "an error in a change of 29%, against a bar of 9% and 24% for predicting no change"}}, "atoms_in_the_cell": {"Ge": 31, "Te": 69}, "density_g_per_cm3": 5.426, "youngs_modulus_gpa": 21.691, "mean_coordination": 2.64, "mean_bond_length_angstrom": 2.689, "formation_energy_ev_per_atom": 0.058, "bulk_modulus_gpa": 16.787, "shear_modulus_gpa": 8.442, "failures": [], "structure_from_the_learned_potential": {"cubic_cell_side_angstrom": 14.834, "positions_angstrom": {"Ge": [[0.614, 10.896, 3.874], [4.094, 5.962, 6.033], [11.928, 4.423, 5.758], [4.382, 1.161, 9.323], [11.473, 13.384, 10.244], [4.032, 6.6, 13.133], [7.662, 8.481, 0.042], [0.679, 5.088, 12.923], [3.781, 3.08, 12.957], [1.424, 8.187, 6.453], [5.233, 1.408, 5.843], [8.068, 6.514, 7.769], [12.333, 8.751, 4.894], [3.809, 10.973, 10.861], [2.287, 14.549, 11.689], [6.39, 14.701, 1.125], [1.304, 9.05, 12.484], [12.815, 3.556, 2.068], [12.182, 0.876, 4.458], [11.839, 1.487, 8.065], [5.29, 8.024, 3.564], [0.369, 1.967, 14.571], [8.691, 6.441, 11.731], [8.062, 12.211, 9.618], [4.789, 11.261, 2.609], [11.879, 12.146, 3.06], [12.152, 12.526, 6.682], [7.274, 8.305, 10.797], [10.639, 4.461, 9.58], [5.994, 3.76, 1.862], [4.523, 13.517, 8.736]], "Te": [[4.016, 9.14, 1.451], [13.073, 3.672, 9.594], [3.245, 5.999, 3.558], [6.054, 6.359, 9.495], [9.681, 3.496, 7.362], [10.434, 11.321, 8.972], [7.136, 2.17, 4.217], [12.757, 8.67, 7.573], [10.414, 14.557, 6.118], [5.8, 13.757, 6.429], [12.788, 4.849, 14.544], [12.576, 14.51, 0.212], [2.008, 3.835, 0.416], [8.36, 3.057, 0.615], [9.241, 3.859, 11.711], [6.29, 10.652, 8.49], [7.184, 10.708, 3.538], [10.333, 6.953, 5.121], [3.287, 14.641, 2.986], [7.907, 14.661, 8.682], [6.549, 5.38, 5.52], [9.906, 0.615, 10.548], [13.507, 14.187, 8.923], [2.563, 8.605, 10.281], [5.541, 2.976, 7.873], [1.112, 14.374, 13.982], [1.335, 8.224, 3.831], [0.44, 10.994, 1.204], [14.147, 5.128, 3.641], [1.497, 12.38, 10.299], [4.494, 1.657, 0.986], [13.549, 9.085, 12.44], [13.549, 2.67, 12.684], [12.569, 10.507, 1.131], [8.444, 10.83, 1.022], [3.946, 8.396, 6.946], [1.743, 7.271, 14.383], [2.036, 13.409, 7.763], [3.01, 5.095, 11.222], [10.363, 7.066, 9.691], [7.137, 6.799, 1.99], [13.106, 7.11, 1.952], [2.781, 1.655, 4.977], [13.797, 2.186, 6.172], [10.227, 6.894, 2.312], [12.228, 12.604, 12.639], [0.159, 10.295, 7.303], [10.102, 10.733, 12.866], [4.865, 14.114, 12.293], [5.694, 4.775, 13.973], [13.953, 13.155, 4.348], [10.551, 10.84, 4.858], [4.849, 12.72, 0.472], [14.176, 1.297, 2.122], [13.496, 6.461, 11.523], [10.709, 3.09, 3.646], [8.029, 9.114, 6.935], [10.461, 14.042, 1.904], [2.478, 11.21, 13.277], [9.906, 7.494, 13.897], [8.198, 0.57, 14.213], [2.537, 4.421, 7.453], [5.675, 8.767, 12.967], [1.953, 1.817, 10.226], [0.241, 6.1, 7.472], [3.028, 11.997, 4.515], [5.89, 1.673, 11.411], [7.778, 12.141, 12.239], [7.493, 14.317, 3.455]]}}, "structure_relaxed_by_dft": {"cubic_cell_side_angstrom": 15.012, "positions_angstrom": {"Ge": [[0.714, 11.074, 3.913], [4.228, 6.123, 6.104], [12.185, 4.366, 5.928], [4.421, 1.162, 9.422], [11.638, 13.541, 10.355], [4.207, 6.745, 13.312], [7.815, 8.505, 0.063], [0.913, 5.393, 12.867], [3.902, 3.13, 13.073], [1.464, 8.335, 6.429], [5.25, 1.399, 5.945], [8.102, 6.546, 7.869], [12.572, 8.807, 5.352], [3.772, 11.044, 10.912], [2.233, 14.77, 11.719], [6.297, 14.97, 1.036], [1.073, 9.27, 12.469], [12.846, 3.615, 2.227], [12.306, 0.821, 4.412], [11.995, 1.398, 8.098], [5.424, 8.048, 3.478], [0.09, 2.019, 14.602], [9.015, 6.535, 11.891], [8.151, 12.371, 9.688], [4.906, 11.346, 2.559], [12.132, 12.188, 3.207], [12.308, 12.698, 6.77], [7.432, 8.288, 10.829], [10.88, 4.405, 9.636], [5.958, 3.85, 1.784], [4.529, 13.65, 8.761]], "Te": [[4.169, 9.192, 1.359], [13.358, 3.755, 9.633], [3.404, 6.071, 3.606], [6.103, 6.348, 9.64], [9.862, 3.477, 7.432], [10.55, 11.5, 9.051], [7.082, 2.229, 4.256], [13.038, 8.93, 8.03], [10.585, 14.758, 6.184], [5.933, 13.953, 6.526], [12.653, 4.855, 14.936], [12.596, 14.543, 0.255], [1.659, 4.032, 0.103], [8.397, 3.076, 0.708], [9.418, 3.905, 11.761], [6.436, 10.689, 8.626], [7.306, 10.782, 3.547], [10.482, 7.071, 5.45], [3.246, 14.697, 3.091], [8.029, 14.864, 8.842], [6.724, 5.508, 5.699], [9.967, 0.486, 10.835], [13.697, 14.337, 9.054], [2.321, 8.776, 10.281], [5.536, 3.016, 7.957], [0.831, 14.612, 13.922], [1.521, 8.447, 3.789], [0.557, 11.382, 1.25], [14.432, 5.047, 3.696], [1.538, 12.582, 10.268], [4.385, 1.733, 0.988], [13.557, 8.823, 12.947], [13.07, 2.761, 13.196], [12.943, 10.556, 1.287], [8.521, 10.886, 1.042], [4.0, 8.576, 6.99], [1.805, 7.491, 14.356], [2.057, 13.751, 7.745], [3.206, 5.267, 11.327], [10.879, 7.047, 9.941], [7.305, 6.803, 1.962], [13.441, 7.403, 2.446], [2.764, 1.517, 5.118], [13.923, 2.067, 6.237], [10.704, 7.005, 2.61], [12.366, 12.626, 12.734], [0.198, 10.475, 7.29], [10.157, 10.908, 12.934], [4.769, 14.349, 12.477], [5.812, 4.845, 14.14], [14.122, 13.367, 4.485], [10.784, 10.9, 5.026], [4.902, 12.841, 0.427], [14.181, 1.316, 2.029], [13.559, 6.351, 11.468], [10.789, 3.11, 3.827], [8.189, 9.178, 6.987], [10.625, 14.043, 2.074], [2.385, 11.36, 13.299], [10.072, 7.491, 14.142], [8.139, 0.694, 14.348], [2.628, 4.535, 7.463], [5.901, 8.853, 13.041], [1.969, 1.891, 10.259], [0.294, 6.242, 7.446], [3.145, 12.132, 4.528], [5.914, 1.702, 11.564], [7.874, 12.337, 12.345], [7.413, 14.644, 3.376]]}}, "run_times": ["melt and quench on a learned NEP in LAMMPS, and an anneal on PET-MAD-S 1.6, 6 runs (100 atoms): 614 to 997 s each on 4 vCPUs (AMD EPYC, Intel Xeon).", "r²SCAN+rVV10 relaxation in VASP, 6 runs (100 atoms): 910 to 2,572 s each on 16 vCPUs (AMD EPYC, Intel Xeon).", "r²SCAN response to a field in VASP, with no result, 3 runs: 78 to 7,714 s each on 16 vCPUs (AMD EPYC, Intel Xeon).", "r²SCAN+rVV10 elastic constants in VASP, 6 runs (100 atoms): 1,001 to 1,315 s each on 16 vCPUs (AMD EPYC, Intel Xeon).", "HSE06 levels in VASP, 4 runs (100 atoms): 158 to 255 s each on 16 vCPUs (AMD EPYC).", "r²SCAN optical spectrum in VASP, 4 runs (100 atoms): 386 to 1,081 s each on 16 vCPUs (AMD EPYC).", "r²SCAN response to a field in VASP (100 atoms): 3,488 s on 16 vCPUs (Intel Xeon).", "r²SCAN+rVV10 force constants in VASP (100 atoms): 832 s on 16 vCPUs (AMD EPYC)."]}